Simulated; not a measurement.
{"formula": "C4H16B2N2", "space_group": "P-1", "property": "spin–orbit splittings at the band edges", "method": {"name": "r²SCAN with spin–orbit coupling", "program": "dft", "known_error": "In our tests on 11 semiconductors with no atom heavier than tellurium, r²SCAN's split-off energies were typically 5% under the measured ones (in Carrier and Wei, arXiv:cond-mat/0403409), while its gaps are usually too narrow, and its spin splittings have had only one test against measurement (Sakano et al., arXiv:1205.3005)."}, "notes": ["The bands, and so the gap, were made self-consistent with spin–orbit coupling, with no atom moved.", "The crystal has an inversion, which with time reversal keeps every level twofold, so no band's spins are split.", "Coordinates of k are in the reciprocal axes of the conventional cell.", "The remaining notes are on the crystal's structure and ground state.", "In a crystal of molecules, the gap in r²SCAN+rVV10 was typically 35 to 45% narrower than by G₀W₀ in our tests."], "values": {"r²SCAN_gap_without_the_coupling_eV": 5.91, "r²SCAN_gap_with_the_coupling_eV": 5.91, "valence_top_at": "Γ", "conduction_bottom_at": "near k = (−0.21, 0.43, 0.44)", "valence_spin_splitting_meV": 0, "valence_spin_splitting_coefficient_α_eV_Å": 0, "conduction_spin_splitting_meV": 0, "conduction_spin_splitting_coefficient_α_eV_Å": 0}, "structure": {"cell": {"a": 5.623, "b": 5.838, "c": 6.137, "alpha": 80.11, "beta": 81.91, "gamma": 66.43}, "sites": [["C", "2i", 0.1759, 0.1672, 0.1723], ["C", "2i", 0.2856, 0.6707, 0.7304], ["H", "2i", 0.1637, 0.7107, 0.316], ["H", "2i", 0.1425, 0.1387, 0.0095], ["H", "2i", 0.2261, 0.1517, 0.6002], ["H", "2i", 0.1776, 0.3552, 0.1622], ["H", "2i", 0.2905, 0.4804, 0.738], ["H", "2i", 0.3171, 0.6991, 0.894], ["H", "2i", 0.3635, 0.0276, 0.2214], ["H", "2i", 0.44, 0.6922, 0.6111], ["B", "2i", 0.0192, 0.1381, 0.5889], ["N", "2i", 0.0318, 0.8572, 0.662]], "relaxed_in": "r²SCAN+rVV10", "starting_structure": "a measured one from the Crystallography Open Database"}, "ground_state": {"method": "r²SCAN+rVV10", "program": "dft", "energy_above_hull_meV_per_atom": 228, "magnetic_order": "none"}, "notes_on_the_results": {"notes": ["Without the coupling, neither edge is a threefold level that lies clear of the other bands, so no split-off energy is given.", "The remaining notes are on the crystal's structure and ground state.", "Its volume ends 8% smaller than in the measured structure from which it began. The calculation leaves out thermal and zero-point expansion."]}, "run_times": {"this_property": ["r²SCAN single point (24 atoms, 60 k-points): 7 s on 4 vCPUs (AMD EPYC).", "r²SCAN single point (24 atoms, 216 k-points): 10 s on 16 vCPUs (AMD EPYC).", "r²SCAN single point with band energies, 3 runs (24 atoms, 60 k-points): from 3 s (bands at 38 k-points) to 8 s (bands at 203 k-points) on 16 vCPUs (AMD EPYC), summing to 16 s.", "r²SCAN+SOC single point with band energies (24 atoms, 60 k-points, with a search for the band edges over many further k-points): 10 s on 16 vCPUs (AMD EPYC).", "Together these used 10 vCPU-minutes."]}}